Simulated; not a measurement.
{"formula": "Eu3S4", "space_group": "I-43d", "property": "relaxed structure and ground state", "method": {"name": "PBEsol", "program": "VASP 6.6.1", "in_general": "The crystal is relaxed with density functional theory in VASP, a plane-wave PAW code, using PBEsol, a GGA functional, with spin. DFT starts from a learned potential's guess (PET-MAD or PET-OMat) where that lies near the starting structure, and from the starting structure too where the guess goes far. A few collinear magnetic orders are tried wherever a moment survives, and the relaxation keeps the starting symmetry unless such an order lowers it. All this is at 0 K, for perfectly ordered crystals, without zero-point energy, spin–orbit coupling, a Hubbard U or long-range dispersion forces. VASP gives the energies, forces and stresses, and our own optimiser moves the atoms and the cell, with the stress corrected for the finite cutoff.", "caveats": ["The ground state's runs didn't search the filling of the open d or f shell, so a state of lower energy, perhaps with a gap, may have been missed."]}, "caution": "Some of these results are doubtful; see the notes after them.", "values": {"volume_Å3_per_atom": 21.16, "density_g_per_cm3": 6.55, "formation_energy_eV_per_atom": -2.059, "band_gap_eV": 0.0, "magnetic_order": "ferromagnetic", "net_spin_moment_μB_per_formula_unit": 19.0, "largest_atomic_spin_moment_μB": 6.4}, "structure": {"cell": {"a": 8.398}, "sites": [["Eu", "12a", 0.375, 0, 0.25], ["S", "16c", 0.0744, 0.0744, 0.0744]], "relaxed_in": "PBEsol", "starting_structure": "a measured one from the Crystallography Open Database", "before_relaxation": {"space_group": "I-43d", "cell": {"a": 8.527}, "sites": [["Eu", "12a", 0.375, 0, 0.25], ["S", "16c", 0.0721, 0.0721, 0.0721]]}}, "measured": ["Measured at an unlisted temperature: a = 8.527 Å (Palazzi and Jaulmes, Materials Research Bulletin 13, 1153, 1978; COD 1525042). The relaxed volume is 4.5% smaller. In the measured cell, the relaxed fractional coordinates put every atom within 0.04 Å of its measured place."], "notes_on_the_results": {"notes": ["Relaxed Eu₃S₄: space group I-43d, 14 atoms in the primitive cell, 21.16 Å³ per atom, 6.55 g/cm³", "Neighbours: Eu has 8 S (4 at 2.83 and 4 at 2.99 Å). S has 6 Eu (3 at 2.83 and 3 at 2.99 Å). The shortest Eu–Eu distance is 3.93 Å.", "Formation energy: −2.059 eV per atom, from hcp Eu (space group P6_3/mmc, ferromagnetic in PBEsol; PBEsol puts this form 12 meV per atom lower than bcc Eu) and orthorhombic S₈ (space group Fddd).", "Magnetism: ferromagnetic, with a net moment of 19.00 μB per formula unit (μ₀M = 1.495 T). The pairs that S bridges at over 140° are Eu–S–Eu at 5.75 Å (163°). The moments within atomic spheres, whose radii are about 0.4 of each atom's shortest bond and so grow with it, are Eu 6.40, S −0.16 μB.", "This is the lowest state found from 13 collinear starts. On the structure relaxed from parallel spins, rougher runs with fewer k-points give the states these energies in meV per Eu, by the share of Eu–Eu pairs that are opposed: parallel, 0; half at 3.93 Å, half at 4.69 Å and half at 5.75 Å, +60; 2/3 at 3.93 Å, none at 4.69 Å and 2/3 at 5.75 Å, +61; half at 3.93 Å, all at 4.69 Å and half at 5.75 Å, +62. The list leaves out further states, from +65 up.", "Band gap (PBEsol): none, as the valence and conduction bands overlap, by at least 0.11 eV. The density of states at the Fermi level, averaged over about 0.1 eV, is 1.46 per eV per atom. Its spin polarisation is 100%, in favour of the majority spin. It is a half-metal: the minority spin has a gap of 2.58 eV, with the Fermi level 0.59 eV above the gap's lower edge. But PBEsol puts europium's filled 4f states too high, which often closes a gap, and makes what is said of the two spins unreliable. The electrons here nearly fill whole bands, so the real crystal may well be a semiconductor."], "on_the_method": {"caveats": ["The density of states at the Fermi level, averaged over about 0.1 eV, is 1.46 per eV per atom. Its spin polarisation is 100%, in favour of the majority spin. It is a half-metal: the minority spin has a gap of 2.58 eV, with the Fermi level 0.59 eV above the gap's lower edge. But PBEsol puts europium's filled 4f states too high, which often closes a gap, and makes what is said of the two spins unreliable."]}}, "run_times": {"this_calculation": ["VASP, PBEsol single point, 17 runs (14 atoms, spin-polarised): from 32 s (3×3×3 k-mesh, light settings) to 25 min (6×6×6 k-mesh) on 16 vCPUs, summing to 61 min.", "VASP, PBEsol single point, 2 runs (28 atoms, spin-polarised, light settings): 50 min (54 k-points) and 5.2 h (64 k-points) on 32 vCPUs (AMD EPYC).", "The learned potential PET-OMat, finite-difference Hessian to precondition DFT's relaxation, 2 runs (14 atoms): 8 to 10 s each on 4 vCPUs (AMD EPYC).", "VASP, PBEsol relaxation, 2 runs (14 atoms, spin-polarised): 5.1 min (4×4×4 k-mesh, 4 steps) and 69 min (6×6×6 k-mesh, 5 steps) on 16 vCPUs (AMD EPYC).", "VASP, PBEsol single point with band energies (14 atoms, 6×6×6 k-mesh, bands at 33 k-points, spin-polarised): 7.6 min on 16 vCPUs (AMD EPYC).", "Together these used 231 vCPU-hours."]}}